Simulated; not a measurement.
{"formula": "AgAu5", "space_group": "P4/mmm", "property": "orbital make-up of the electronic states", "method": {"name": "r²SCAN, with Löwdin's projections of the states", "program": "our DFT code", "known_error": "In our tests on 61 crystals, our DFT code and VASP agreed within 0.05 eV on a centre and 1 point on a share nine times in ten, but another choice of orbitals often changes a share by 10 to 60% of itself, and typically moves a centre by 0.1 eV, or by 0.3 for an early metal's d and 0.7 for a metal's p."}, "notes": ["Our DFT code projects the states on free atoms' orbitals, made orthogonal by Löwdin's method, and our own script averages over energy, so counts and shares are approximate.", "A shell's centre is the mean energy of the middle 80% of its filled states, over all its element's atoms, and its marks are the means around their 10% and 90% points. Its count includes its share of the bonds, so a formally empty shell has one too.", "Energies are from the Fermi level, and states are counted down to −12 eV. A shell may have gaps between its marks, so its centre is a mean and needn't be a level. Weight in a distant band can pull a mark far out, and the centre too.", "Densities of states are of both spins, and are converged to about 5%, except beside narrow peaks and in dips. Those at the Fermi level are averaged over about 0.1 eV, so beside a steep edge they take in its tail.", "These states are calculated without spin–orbit coupling, which would split Au 5d."], "caution": "Some of these results are doubtful; see the notes after them.", "structure": {"cell": {"a": 2.907, "c": 12.415}, "sites": [["Ag", "1a", 0, 0, 0], ["Au", "1d", 0.5, 0.5, 0.5], ["Au", "2g", 0, 0, 0.3332], ["Au", "2h", 0.5, 0.5, 0.1654]], "relaxed_in": "r²SCAN", "starting_structure": "a calculated one from the Alexandria database"}, "values": {"filled_shells": {"Ag 4d": {"electrons_per_atom": 9.9, "centre_eV": -4.65, "lower_mark_eV": -6.2, "upper_mark_eV": -2.9}, "Au 5d": {"electrons_per_atom": 9.8, "centre_eV": -4.3, "lower_mark_eV": -6.4, "upper_mark_eV": -2.4}}, "states_at_the_fermi_level_per_eV_per_atom": 0.27, "mean_states_per_eV_per_atom_in_ranges_from_the_fermi_level": {"−1.5 to 0 eV": 0.26, "−0.3 to 0 eV": 0.24, "0 to 0.3 eV": 0.28, "0 to 1.5 eV": 0.27}, "shares_at_the_fermi_level_percent": {"Au 5d": 26, "Ag 4d": 3, "the rest": 71}, "states_at_the_fermi_level_per_eV_per_atom_of_its_element": {"Ag 4d": 0.043, "Au 5d": 0.083}}, "ground_state": {"method": "r²SCAN", "program": "our DFT code", "energy_above_hull_meV_per_atom": 15, "magnetic_order": "none"}, "notes_on_the_results": {"notes": ["Within 1.5 eV of the Fermi level the density of states, per eV and atom and averaged over about 0.1 eV, is highest (0.29) at −0.75 eV. Within 1.5 eV of the Fermi level it is lowest (0.23) at −0.20 eV.", "The rest of the states lies in shells that aren't named, such as most elements' outer s, or in no orbital, as between the atoms. At the Fermi level it is so large that the named shells are a poor description. Most metals' empty p shells aren't projected on, so their neighbours' counts and shares take in part of that weight."]}, "run_times": {"this_property": ["Our DFT code, r²SCAN single point with density of states (6 atoms, 432 k-points, 3,174-point k-mesh for the density of states): 60 s on 4 vCPUs (Intel Xeon)."]}}